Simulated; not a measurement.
{"formula": "BaNbV2O8", "space_group": "P-3m1", "property": "electric field gradients and quadrupole couplings", "method": {"name": "r²SCAN+U (U = 1 eV on V)", "program": "dft", "known_error": "In our tests on 74 crystals, none a known magnet or with a U, 83 quadrupole couplings lay typically 10% from the measured ones, but small ones can be far off, and in four salts with nearly degenerate d orbitals Fe's Mössbauer splittings were mostly 1.6 to 3 times too large."}, "notes": ["The gradients are for atoms at rest. Vzz is the tensor's principal value of largest size. A coupling is the size of eQVzz/h, for the isotope's tabulated quadrupole moment Q (Stone, IAEA, INDC(NDS)-0833, 2021). A site's number counts its element's sites in the structure's order.", "The gradients are those of the magnetic state, whose order, uneven filling of the orbitals or slight distortion can give a site a gradient or an asymmetry that the structure's symmetry forbids. Where it makes a site's atoms differ, the largest is given. An NQR line leaves out the hyperfine field of that order, which would split it.", "The remaining notes are on the crystal's structure and ground state.", "r²SCAN+U can choose the wrong magnetic order, or give one to a crystal that really has none."], "caution": "Some of these results are doubtful; see the notes after them.", "values": {"sites": {"Ba": {"Vzz_1e21_V_per_m2": -13.3, "asymmetry": 0.0, "isotope": "137Ba", "quadrupole_coupling_size_MHz": 76.0, "highest_NQR_line_MHz": 38.0}, "Nb": {"Vzz_1e21_V_per_m2": -1.23, "asymmetry": 0.0, "Vzz_axis": "along c", "isotope": "93Nb", "quadrupole_coupling_size_MHz": 9.48, "highest_NQR_line_MHz": 1.58}, "V": {"Vzz_1e21_V_per_m2": -0.26, "asymmetry": 0.0, "isotope": "51V", "quadrupole_coupling_size_MHz": 0.322, "highest_NQR_line_MHz": 0.069}, "O1": {"Vzz_1e21_V_per_m2": -0.17, "asymmetry": 0.0, "isotope": "17O", "quadrupole_coupling_size_MHz": 0.106, "highest_NQR_line_MHz": 0.032}, "O2": {"Vzz_1e21_V_per_m2": 2.57, "asymmetry": 0.37, "isotope": "17O", "quadrupole_coupling_size_MHz": 1.59, "highest_NQR_line_MHz": 0.464}}}, "structure": {"cell": {"a": 5.579, "c": 7.213}, "sites": [["Ba", "1a", 0, 0, 0], ["Nb", "1b", 0, 0, 0.5], ["V", "2d", "1/3", "2/3", 0.2515], ["O", "2d", "1/3", "2/3", 0.0228], ["O", "6i", 0.1621, 0.8379, 0.3308]], "relaxed_in": "r²SCAN+U (U = 1 eV on V)", "starting_structure": "a calculated one from the Alexandria database"}, "ground_state": {"method": "r²SCAN+U", "program": "dft", "energy_above_hull_meV_per_atom": 64, "magnetic_order": "ferromagnetic", "kind_of_order_is_decided_in_this_method": false}, "notes_on_the_results": {"notes": ["By Löwdin's projections, Nb's d orbitals hold 3.07 electrons, and dxy + dx²−y² − (dxz + dyz)/2 − dz² is +0.11, with z along the axis of Vzz. These counts move charge from anions to cations, so they compare only between sites with like neighbours, and to about 0.03 electron. A positive imbalance makes Vzz more positive, but uneven p orbitals, which aren't counted, often outweigh it.", "At Ba, V, O1 and O2, a coarser mesh of k-points may change the gradient by up to a quarter, or by 0.04 × 10²¹ V/m² where it is small.", "The remaining notes are on the crystal's structure and ground state.", "The magnetic order is undecided, since the lowest states are too close to rank with confidence.", "The Nb and V ions lie on a symmetry axis and, by a rough count from the net moment, may have their d level partly filled, and no run started from a Jahn–Teller distortion that alternates from ion to ion. So r²SCAN+U could have missed a gap that needs such a distortion, or an order of the orbitals or charges.", "The electrons with a U may settle in several states, and this is the lowest that a search found in this cell.", "The ground state's Fermi level lies about 0.6 eV above a gap of about 2.5 eV, with 1 electron between them for every 12 atoms.", "The crystal comes out as a metal with its U, which suits insulators: a U favours moments, and an order of charges or orbitals that would open a gap can be missed."]}, "run_times": {"this_property": ["r²SCAN+U single point with electric field gradients, 2 runs (12 atoms, spin-polarised): 33 s (525 k-points) and 45 s (1,152 k-points) on 16 vCPUs (Intel Xeon).", "r²SCAN+U single point (12 atoms, 486 k-points, spin-polarised): 40 s on 16 vCPUs (Intel Xeon).", "Together these used 31 vCPU-minutes."]}}